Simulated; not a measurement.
{"formula": "Ag2MgGeS4", "space_group": "Pmn2_1", "property": "relaxed structure and formation energy", "method": {"name": "r²SCAN", "program": "dft", "known_error": "On compounds other than oxides and halides in our tests, it missed measured formation enthalpies by 0.06 eV per atom and volumes by 1.6% on average. Its competing phases and elements may have used any of our builds. Put on one zero, their energies agreed within 0.13 meV per atom in nine of ten, but about one magnetic run in fifty ended in another state."}, "notes": ["A learned potential took the relaxation's first steps, and DFT finished it. No distortion of lower symmetry was looked for, except any that an order of spins or orbitals brings, so the crystal may be unstable against one.", "The hull is built from a list of measured and predicted phases of these elements, in the same method. Most of those were relaxed by a learned potential and then loosely by DFT, which in a few left the potential's cell as it was.", "In our tests the cohesive energies of 22 transition metals missed by 0.4 eV per atom on average, and a compound carries its elements' errors in proportion.", "A label such as S1 counts that element's sites, in the structure's order.", "The formation energy is relative to fcc Ag, hcp Mg, diamond Ge and orthorhombic S₈.", "Our list of phases has no other structure of this formula, so none was compared.", "r²SCAN puts Cu's and Ag's filled d levels too high, so such a compound's gap is typically 0.6 to 1.1 eV too narrow, and can close."], "structure": {"cell": {"a": 7.688, "b": 7.071, "c": 6.581}, "sites": [["Ag", "4b", 0.2413, 0.174, 0], ["Mg", "2a", 0, 0.3541, 0.4787], ["Ge", "2a", 0, 0.6713, 0.9849], ["S", "2a", 0, 0.3826, 0.8527], ["S", "2a", 0, 0.6659, 0.3224], ["S", "4b", 0.2366, 0.8291, 0.8824]], "relaxed_in": "r²SCAN", "before_relaxation": {"source": "a calculated one from the Alexandria database", "space_group": "Pmn2_1", "cell": {"a": 7.776, "b": 7.104, "c": 6.629}, "sites": [["Ag", "4b", 0.2433, 0.1751, 0], ["Mg", "2a", 0, 0.3531, 0.4784], ["Ge", "2a", 0, 0.6699, 0.9844], ["S", "2a", 0, 0.3791, 0.8529], ["S", "2a", 0, 0.6656, 0.3232], ["S", "4b", 0.2366, 0.8291, 0.8818]]}}, "values": {"formation_energy_eV_per_atom": -0.648, "energy_above_hull_meV_per_atom": 8, "cohesive_energy_eV_per_atom": 3.54, "band_gap_eV": 1.53, "gap_is_direct": true, "least_direct_gap_eV": 1.53, "density_g_per_cm3": 4.09, "volume_Å3_per_atom": 22.36, "magnetic_order": "none", "dimensions_of_bonding": 3, "is_polar": true, "nearest_neighbours_Å": {"Ge–S": 2.22, "Mg–S": 2.43, "Ag–S": 2.52}, "neighbours": {"Ag": "4 S (1 at 2.52, 2 at 2.56 and 1 at 2.57 Å) [AgS₄ tetrahedron, angles 98 to 116°]", "Mg": "4 S (1 at 2.43, 1 at 2.47 and 2 at 2.49 Å) [MgS₄ tetrahedron]", "Ge": "4 S (2 at 2.22 and 2 at 2.24 Å) [GeS₄ tetrahedron]", "S1": "1 Ge at 2.22 Å, 1 Mg at 2.47 Å and 2 Ag at 2.56 Å", "S2": "1 Ge at 2.22 Å, 1 Mg at 2.43 Å and 2 Ag at 2.57 Å", "S3": "1 Ge at 2.24 Å, 1 Mg at 2.49 Å and 2 Ag at 2.52 and 2.56 Å"}, "shortest_distances_of_other_pairs_Å": {"Ag–Ag": 3.71, "Mg–Ge": 3.85, "Ag–Mg": 3.87, "Ag–Ge": 3.92}, "lowest_mixture_of_other_formulas": [{"formula": "Mg2GeS4", "space_group": "Pnma", "share_of_atoms": 0.438, "formation_energy_eV_per_atom": -1.168, "structure_is_from": "the Materials Project"}, {"formula": "Ag10Ge3S11", "space_group": "P-1", "share_of_atoms": 0.429, "formation_energy_eV_per_atom": -0.268, "structure_is_by_analogy": true}, {"formula": "Ag8GeS6", "space_group": "Pna2_1", "share_of_atoms": 0.134, "formation_energy_eV_per_atom": -0.225, "structure_is_from": "the Materials Project"}], "energy_above_that_mixture_meV_per_atom": 8}, "notes_on_the_results": {"notes": ["Through its 4 S, Ag shares corners with 4 Ag (Ag–S–Ag 93 to 108°), 4 Mg and 4 Ge. Through its 4 S, Mg shares corners with 8 Ag and 4 Ge. Through its 4 S, Ge shares corners with 8 Ag and 4 Mg.", "No moments survive from a start with parallel spins.", "The band gap is direct, at Γ."]}, "run_times": {"relaxation_and_ground_state": ["The learned potential PET-MAD, first guess at the structure, which DFT may not use (16 atoms): 15 s on 4 vCPUs (AMD EPYC).", "r²SCAN single point, 2 runs (16 atoms): 30 s (36 k-points, spin-polarised) and 33 s (120 k-points) on 4 vCPUs (AMD EPYC).", "r²SCAN relaxation (16 atoms, 36 k-points, 5 steps): 10 s on 16 vCPUs (AMD EPYC).", "r²SCAN single point with band energies (16 atoms, 36 k-points, bands at 66 k-points): 20 s on 16 vCPUs (AMD EPYC).", "r²SCAN single point with band energies (16 atoms, 36 k-points, bands at 4 k-points): 17 s on 4 vCPUs (AMD EPYC).", "Together these used 14 vCPU-minutes."]}}